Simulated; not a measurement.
{"formula": "ThRhSb", "space_group": "F-43m", "property": "dielectric response", "method": {"name": "r²SCAN perturbation theory for the field, and r²SCAN+rVV10 finite displacements for the vibrations, at 0 K", "program": "dft"}, "notes": ["In our tests on crystals that have gaps under 1.5 eV and no Pb or Bi, the electronic permittivity was up to 40% off.", "The indices and the reflectance, at normal incidence, hold well below the gap and above the vibrations, and the polarisability is by Clausius and Mossotti's relation.", "The listed frequencies are harmonic, at Γ and transverse, with each degenerate set given once. Stability away from Γ wasn't calculated.", "The static permittivity is for a cell that keeps its shape, so it leaves out any part from a piezoelectric strain.", "The values leave out spin–orbit coupling.", "The remaining notes are on the crystal's structure and ground state.", "Without spin–orbit coupling, a narrow gap in r²SCAN+rVV10 of a compound of Sb, Te, Hg or Tl can be too wide as well as too narrow."], "caution": "Some of these results are doubtful; see the notes after them.", "structure": {"cell": {"a": 6.679}, "sites": [["Th", "4a", 0, 0, 0], ["Rh", "4c", 0.25, 0.25, 0.25], ["Sb", "4b", 0.5, 0.5, 0.5]], "relaxed_in": "r²SCAN+rVV10", "starting_structure": "a calculated one from the Materials Project"}, "values": {"static_permittivity": 25.3, "electronic_permittivity": 18.0, "ionic_permittivity": 7.28, "refractive_index": 4.24, "principal_refractive_indices": [4.24, 4.24, 4.24], "birefringence": 0.0, "reflectance_below_the_gap": 0.382, "electronic_polarisability_Å3_per_formula_unit": 15.1, "static_permittivity_tensor": [[25.3, 0, 0], [0, 25.3, 0], [0, 0, 25.3]], "electronic_permittivity_tensor": [[18.0, 0, 0], [0, 18.0, 0], [0, 0, 18.0]], "born_charges_e": [{"site": "Th", "mean": 3.46}, {"site": "Rh", "mean": -3.61}, {"site": "Sb", "mean": 0.15}], "infrared_active_frequencies_cm-1": [121, 152], "permittivity_that_each_adds": [5.92, 1.36], "other_optical_frequencies_cm-1": [], "highest_polar_longitudinal_frequency_cm-1": 162}, "ground_state": {"method": "r²SCAN+rVV10", "program": "dft", "energy_above_hull_meV_per_atom": 0, "magnetic_order": "none"}, "notes_on_the_results": {"notes": ["The least direct gap is only 1.30 eV in r²SCAN+rVV10, whose gaps are usually too narrow, so the electronic permittivity and the figures that grow with it may be too large. In our tests r²SCAN's ε∞ was 7% above measurement in GaAs, but 29% in Cu₂O, whose band edge has d states.", "Of the 7.28 that the ions add to the mean permittivity, 5.92 comes from the vibration at 121 cm⁻¹ (kinetic energy 73% Rh and 22% Sb) and 1.36 from that at 152 cm⁻¹ (51% Sb and 44% Th). The polar vibrations' mean frequency, weighted by what each adds and taken over inverse squares, is 125 cm⁻¹.", "The lowest optical vibration's kinetic energy is 73% Rh and 22% Sb, and the highest one's 51% Sb and 44% Th."], "on_the_method": {"known_error": "In our tests against measurements, in r²SCAN, electronic permittivities over 5, in transition metals' compounds, were typically 16% too high (12 crystals), and static ones from 20 to 40 were 16% off (20, mostly measured at room temperature)."}}, "run_times": {"this_property": ["r²SCAN+rVV10 finite-difference Γ-point phonons with their ground state (3 atoms, 7×7×7 k-mesh): 23 s on 4 vCPUs (AMD EPYC).", "r²SCAN DFPT permittivity and Born charges with their ground state (3 atoms, 7×7×7 k-mesh, further k-points of its own for the field's response): 23 s on 4 vCPUs (AMD EPYC).", "Together these used 3.1 vCPU-minutes."]}}